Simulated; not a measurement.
{"formula": "BiP4O12", "space_group": "C2/c", "property": "band gap", "method": {"name": "HSE06, without phonons or spin–orbit coupling, but for the values that name the coupling", "program": "dft", "known_error": "We have no test on such magnets, and in our tests on 44 magnetic insulators of 3d metals HSE06 missed the measured gap by 0.7 eV on average."}, "notes": ["Whether the gap is direct is judged in the zone of the magnetic cell, which is twice as large as the crystal's primitive cell and folds its bands.", "That is with the moments along c, and is only an estimate, since a magnet's band edges may be other states in the two methods.", "The remaining notes are on the crystal's structure and ground state.", "r²SCAN can choose the wrong magnetic order, or give one to a crystal that really has none."], "caution": "The crystal's structure or ground state is in some doubt; see the notes after the results.", "values": {"band_gap_eV": 0.81, "gap_type": "direct", "least_direct_gap_eV": 0.81, "band_gap_with_spin_orbit_eV": 0.82, "sizes_of_the_largest_moments_within_atomic_spheres_μB": {"Bi": 0.15}}, "structure": {"cell": {"a": 16.011, "b": 7.117, "c": 9.341, "beta": 124.94}, "sites": [["Bi", "4e", 0, 0.2095, 0.25], ["P", "8f", 0.1399, 0.4725, 0.1224], ["P", "8f", 0.1452, 0.1319, 0.6901], ["O", "8f", 0.0647, 0.4871, 0.4332], ["O", "8f", 0.0617, 0.0576, 0.6989], ["O", "8f", 0.1234, 0.3037, 0.1996], ["O", "8f", 0.1373, 0.1111, 0.5223], ["O", "8f", 0.1569, 0.3501, 0.7403], ["O", "8f", 0.2487, 0.4491, 0.1534]], "relaxed_in": "r²SCAN", "starting_structure": "a calculated one from the Materials Project"}, "ground_state": {"method": "r²SCAN", "program": "dft", "energy_above_hull_meV_per_atom": 58, "band_gap_eV": 0.21, "band_gap_with_spin_orbit_eV": 0.22, "magnetic_order": "antiferromagnetic"}, "notes_on_the_results": {"notes": ["The gap with spin–orbit coupling is HSE06's, plus the 0.01 eV that the coupling adds to the gap in r²SCAN on this structure.", "The coupling changes the ground state's gap by at most a third, and on average narrows its direct gaps by under a third of the least one, so the bands are taken not to be inverted by it.", "The remaining notes are on the crystal's structure and ground state.", "Learned potentials relaxed some other structures of this formula and put them higher, and DFT didn't calculate them, so one may still be lower.", "Each spin is spread over several atoms or lies between them. The spin density's absolute value adds up to 1.03 μB per formula unit, and the moments within atomic spheres, without their signs, to 0.68. The state that counts as parallel spins has a net moment of 1.00 μB per formula unit.", "The ground state's band edges weren't searched for again with spin–orbit coupling, so its gap with that may be too wide.", "By the formula's charges, its Bi has a partly filled s shell, so in the real crystal those ions may split into two valences, and have no moments. In our tests the lowest forms of BaBiO₃, SrBiO₃ and BiO₂ had two Bi sites and no moments."]}, "run_times": {"this_property": ["HSE06 single point with band energies, 2 runs (68 atoms, 8 k-points, spin-polarised): 3.3 min (bands at 4 k-points) and 4.3 min (bands at 5 k-points) on 32 vCPUs (Intel Xeon)."]}}